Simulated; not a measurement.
{"subject": "A step of wet etching: the Si–Si bond of SiF₂–Si on an edge of a ten-atom cage cut from silicon and capped with H, as on a (100) face, attacked in water by H₃O⁺ (hydrolysis), with 3 further water molecules", "context": "The cluster is a free molecule that stands for one site of silicon, with no lattice to hold it. The etchant is met in acid baths. Clusters and etchants are crossed systematically, so this needn't be a workable etch, and one step's rate isn't a film's etch rate.", "cluster_smiles": "F[Si:1]1(F)[SiH]2[SiH2][SiH]3[SiH2][SiH]([SiH2]2)[SiH2][SiH:2]1[SiH2]3", "etchant_smiles": "[OH3+:3]", "numbered_atoms": "1 is the centre, 2 leaves it, and 3 or an atom like it attacks. Protons on N, O, S and halogens are free to move, so the names are of the starting forms.", "total_charge": 1, "method": {"search": "A learned potential (OrbMol-v2), with a correction for the solvent that we fitted to DFT, searched at random for the complexes, intermediates and saddles, with protons passing directly or by way of the other molecules. It kept only paths on which the named etchant breaks the named bond, though a water may bind the centre too, and which leave the cluster's other bonds whole. So an attack by another of the molecules, on another bond or on a capping group may be faster. Most of that search ran on a quicker network that we taught to copy the potential, which then refined the lowest. All structures are closed shells, so no path by way of radicals, or of the solid's own electrons and holes, was searched.", "structures_and_vibrations": "B3LYP-D4 in PySCF, in a C-PCM continuum of water with SMD's radii (but at least 2 Å for metals), then converged the lowest candidates, followed each saddle downhill to both its ends by relaxations in short steps, and gave the vibrations, by differences of its forces. Its basis is def2-SVP on H to F, and def2-TZVP on heavier atoms without the main groups' f functions, with diffuse functions on N, chalcogens and halogens. Every structure, vibration and energy here is from DFT or beyond. ", "energies": "Final energies are single points by PySCF, in the def2-TZVPD basis with density fitting, in SMD's continuum of water at 25 °C, with SMD18's radii for Br and I and at least 2 Å for each metal. Elements past Kr have def2's scalar-relativistic core potentials, and there is no other relativity, no spin–orbit coupling and no counterpoise correction. The second continuum is C-PCM, with 1.2 times the van der Waals radii (1.32 Å for H, and at least 2.4 Å for metals) and no surface tensions. The values in a vacuum are on the same structures. There most ions with two or more negative charges don't bind their last electrons, which only the basis holds in. CCSD(T) is a composite estimate of its basis limit in a vacuum, with ωB97M-V's solvation energy added: Hartree–Fock in quadruple zeta, MP2's correlation extrapolated from triple and quadruple zeta (both by PySCF), and Psi4's DLPNO-CCSD(T) less its local MP2 in triple zeta, with its normal cut-offs, but for a tight one on pairs and looser ones on triples. The bases are jun-cc-pV(n+d)Z for H, B to F and Al to Cl, cc-pwCVnZ for the d block, and aug-cc-pwCVnZ less its highest diffuse shell for the heavier p block, with core potentials from Cu on. The d block's outer cores and the heavier p block's d shells are correlated, and other cores are frozen. On 14 small reactions of ours, the local approximation was 0.014 eV (0.6% of their mean size) from canonical CCSD(T) on average, and at most 0.04 eV (3%), and bound every complex a little too weakly.", "charges_and_bond_orders": "Charges, Wiberg's bond orders (both in intrinsic atomic orbitals) and frontier levels are ωB97M-V's in SMD. Atoms are numbered by their lines in that point's own structure, and angles are in degrees.", "free_energies": "A free energy adds to each method's energy the zero-point and thermal terms of a rigid rotor and harmonic oscillator, with Grimme's free-rotor entropy for soft modes, at 1 mol/L. Each state is the lowest arrangement that was found for it, with no symmetry number or entropy of conformers, so values are for one bond. Changes of conformer and of hydrogen bonds, the moves of protons away from an intermediate's centre or within the reactants' and products' complexes, and a metal's uptake of water are all taken to be fast.", "barriers_and_rates": "The barrier is the largest rise in free energy along the path, from the separate reactants, their complex, or any intermediate that is reached before that rise's top. B3LYP-D4, with estimated thermal terms, judges which minima off the path are so reached. But where such a minimum seemed deep enough to raise the barrier, and its way in lay within about 30 kJ/mol of that top, ωB97M-V at 25 °C settles it for all methods. Every method's barrier is along the path that is lowest by ωB97M-V, which needn't be its own lowest. Rates are Eyring's, with no tunnelling or recrossing. The continuum is that of pure water at 25 °C at every temperature, which is a rough stand-in for a hot or concentrated bath, and its own entropy is counted in the energy. Bringing molecules together costs a gas's entropy here, so a barrier from the separate reactants probably grows too fast with temperature, by roughly 15 kJ/mol in 100 K, and these rates give no reliable activation energy."}, "known_errors": "These calculations missed their check against measurements, in every method. On 31 measured rates of molecules in water, ωB97M-V's barriers are 13 kJ/mol (17%) off on average, which is over a hundredfold in rate. It orders 49 of 53 clearly different pairs of molecules' rates rightly, but its differences are about as far off as the measured ones are large. Against 19 etch rates of Si, Ge and their compounds, each taken as one site's barrier, it's 27 kJ/mol (30%) off, and orders only 16 of 21 clear pairs rightly, so it doesn't predict selectivities. Its 22 activation energies are 30 kJ/mol (51%) too low on average. No molecule tested an oxidation, fluoride's attack on Si, or any bond of Si or Ge but Si–O, and nothing tested HfO₂, ZrO₂, a low-k film or any III–V compound but AlN. For Si–Si and Si–H bonds, ωB97M-V's barriers are 4 kJ/mol (5%) off on average against five etch rates of silicon, in baths with no oxidant. H₃O⁺ has to stay beside the bond, and one of its own few waters attacks, so its barrier is probably higher than in a bath. Water's own path also runs in such a bath, so a barrier above water's doesn't mean that this etchant slows the step. In our own tests, three new searches in place of the one, with an earlier and less thorough way of following them up, moved 102 barriers by 4 kJ/mol (6%) on average, 13 of them by over 10, and by at most 26. Converging and vibrating the structures again in a triple-zeta basis on every atom moved 21 smaller cases' barriers by 1.2 kJ/mol (1.4%) on average, and by at most 4. The forces leave out the grid's response. Adding it, on a finer grid, moved 34 structures' free energies by 0.3 kJ/mol on average (0.4% of a typical barrier), and by at most 3.", "separate_reactants": {"about": "The zero of every level is the cluster alone at 1 mol/L, and the etchant together with its waters at 1 mol/L, each in the continuum.", "cluster": {"centre": "Si2", "centre's_charge": 1.21, "centre's_neighbours": [{"atoms": "Si2–Si11", "group": "SiH(Si)(Si), which leaves", "length_ang": 2.346, "bond_order": 0.93, "charge": -0.04}, {"atoms": "Si2–F1", "group": "F", "length_ang": 1.63, "bond_order": 0.63, "charge": -0.58, "hydrogen_bonds_accepted": 0, "angle_from_the_leaving_atom": 110}, {"atoms": "Si2–F3", "group": "F", "length_ang": 1.63, "bond_order": 0.63, "charge": -0.58, "hydrogen_bonds_accepted": 0, "angle_from_the_leaving_atom": 110}, {"atoms": "Si2–Si4", "group": "SiH(Si)(Si)", "length_ang": 2.348, "bond_order": 0.93, "charge": -0.04, "angle_from_the_leaving_atom": 115}], "highest_filled_eV": -9.272, "lowest_empty_eV": 0.209}, "etchant_with_its_waters": {"molecules": "H₃O⁺ + 3 H₂O", "highest_filled_eV": -12.24, "imaginary_modes_counted_as_real_per_cm": ["30i"]}}, "mechanism": "associative: the centre takes a new group, and the bond breaks afterwards", "lowest_path_found": [{"point": "the reactants' complex", "molecules": "Si₁₀H₁₄F₂ + H₃O⁺ + 3 H₂O", "free_energy_at_25_C_kJ_per_mol": {"ωB97M-V": 38.9, "PBE0-D3(BJ)": 35.3, "r²SCAN-D4": 38.4, "LC-ωPBE-D3(BJ)": 39.0, "ωB97M-V in C-PCM": 46.6}, "energy_without_thermal_terms_by_ωB97M-V_kJ_per_mol": -24.3, "centre": "Si2", "centre's_charge": 1.18, "centre's_neighbours": [{"atoms": "Si2–Si11", "group": "SiH(Si)(Si), which leaves", "length_ang": 2.346, "bond_order": 0.94, "charge": -0.04}, {"atoms": "Si2–F1", "group": "F", "length_ang": 1.639, "bond_order": 0.61, "charge": -0.56, "hydrogen_bonds_accepted": 1, "angle_from_the_leaving_atom": 109}, {"atoms": "Si2–F3", "group": "F", "length_ang": 1.637, "bond_order": 0.62, "charge": -0.56, "hydrogen_bonds_accepted": 1, "angle_from_the_leaving_atom": 109}, {"atoms": "Si2–Si4", "group": "SiH(Si)(Si)", "length_ang": 2.345, "bond_order": 0.94, "charge": -0.02, "angle_from_the_leaving_atom": 116}]}, {"point": "held point 1", "what": "No lower saddle was found for this part, in which Si2–O15 forms. In its place this is the structure relaxed with Si2–O15 held apart, from which DFT falls to the bonded side when it's let go.", "force_left_on_that_bond_eV_per_ang": 0.08, "free_energy_at_25_C_kJ_per_mol": {"ωB97M-V": 69.6, "PBE0-D3(BJ)": 75.2, "r²SCAN-D4": 74.1, "LC-ωPBE-D3(BJ)": 71.6, "ωB97M-V in C-PCM": 87.6}, "energy_without_thermal_terms_by_ωB97M-V_kJ_per_mol": 11.7, "centre": "Si2", "centre's_charge": 1.17, "centre's_neighbours": [{"atoms": "Si2–Si11", "group": "SiH(Si)(Si), which leaves", "length_ang": 2.346, "bond_order": 0.94, "charge": -0.02}, {"atoms": "Si2–F1", "group": "F", "length_ang": 1.659, "bond_order": 0.57, "charge": -0.56, "hydrogen_bonds_accepted": 1, "angle_from_the_leaving_atom": 104}, {"atoms": "Si2–F3", "group": "F", "length_ang": 1.623, "bond_order": 0.64, "charge": -0.56, "hydrogen_bonds_accepted": 0, "angle_from_the_leaving_atom": 115}, {"atoms": "Si2–Si4", "group": "SiH(Si)(Si)", "length_ang": 2.347, "bond_order": 0.94, "charge": -0.03, "angle_from_the_leaving_atom": 116}, {"atoms": "Si2–O15", "group": "OH₂", "length_ang": 3.367, "bond_order": 0, "charge": -0.81, "hydrogen_bonds_accepted": 0, "angle_from_the_leaving_atom": 83}], "other_imaginary_modes_counted_as_real_per_cm": ["9i"]}, {"point": "intermediate 1", "what": "an adduct", "molecules": "Si₁₀H₁₆OF₂ + H₃O⁺ + 2 H₂O", "free_energy_at_25_C_kJ_per_mol": {"ωB97M-V": 66.4, "PBE0-D3(BJ)": 73.3, "r²SCAN-D4": 71.4, "LC-ωPBE-D3(BJ)": 67.3, "ωB97M-V in C-PCM": 81.2}, "energy_without_thermal_terms_by_ωB97M-V_kJ_per_mol": -0.5, "centre": "Si2", "centre's_charge": 1.14, "centre's_neighbours": [{"atoms": "Si2–Si11", "group": "SiH(Si)(Si), which leaves", "length_ang": 2.351, "bond_order": 0.93, "charge": -0.02}, {"atoms": "Si2–F1", "group": "F", "length_ang": 1.655, "bond_order": 0.6, "charge": -0.57, "hydrogen_bonds_accepted": 1, "angle_from_the_leaving_atom": 120}, {"atoms": "Si2–F3", "group": "F", "length_ang": 1.752, "bond_order": 0.46, "charge": -0.59, "hydrogen_bonds_accepted": 1, "angle_from_the_leaving_atom": 94}, {"atoms": "Si2–Si4", "group": "SiH(Si)(Si)", "length_ang": 2.349, "bond_order": 0.93, "charge": 0.0, "angle_from_the_leaving_atom": 116}, {"atoms": "Si2–O14", "group": "OH₂", "length_ang": 2.052, "bond_order": 0.34, "charge": -0.7, "hydrogen_bonds_accepted": 0, "angle_from_the_leaving_atom": 89}], "imaginary_modes_counted_as_real_per_cm": ["13i"]}, {"point": "saddle 1", "what": "Between the two ends of its descents, H37 moves from O15 to O16.", "unstable_mode_per_cm": "307i", "that_mode_mostly_changes": ["O16–H37", "O15–H37"], "free_energy_at_25_C_kJ_per_mol": {"ωB97M-V": 76.0, "PBE0-D3(BJ)": 78.6, "r²SCAN-D4": 74.5, "LC-ωPBE-D3(BJ)": 75.8, "ωB97M-V in C-PCM": 101.1}, "energy_without_thermal_terms_by_ωB97M-V_kJ_per_mol": 5.4, "note": "By ωB97M-V, with the thermal terms, it lies under a neighbouring minimum, and so is no barrier from that side.", "centre": "Si2", "centre's_charge": 1.2, "centre's_neighbours": [{"atoms": "Si2–Si11", "group": "SiH(Si)(Si), which leaves", "length_ang": 2.354, "bond_order": 0.91, "charge": -0.03}, {"atoms": "Si2–F1", "group": "F", "length_ang": 1.81, "bond_order": 0.4, "charge": -0.6, "hydrogen_bonds_accepted": 1, "angle_from_the_leaving_atom": 93}, {"atoms": "Si2–F3", "group": "F", "length_ang": 1.735, "bond_order": 0.47, "charge": -0.65, "hydrogen_bonds_accepted": 0, "angle_from_the_leaving_atom": 93}, {"atoms": "Si2–Si4", "group": "SiH(Si)(Si)", "length_ang": 2.351, "bond_order": 0.91, "charge": -0.01, "angle_from_the_leaving_atom": 115}, {"atoms": "Si2–O15", "group": "OH₂", "length_ang": 1.756, "bond_order": 0.59, "charge": -0.73, "hydrogen_bonds_accepted": 0, "angle_from_the_leaving_atom": 122}], "other_changing_bonds": [{"atoms": "O15–H37", "length_ang": 1.17, "bond_order": 0.45}, {"atoms": "O16–H37", "length_ang": 1.245, "bond_order": 0.38}]}, {"point": "intermediate 2", "what": "an adduct", "molecules": "Si₁₀H₁₅OF₂⁻ + 2 H₃O⁺ + H₂O", "free_energy_at_25_C_kJ_per_mol": {"ωB97M-V": 84.1, "PBE0-D3(BJ)": 87.4, "r²SCAN-D4": 84.0, "LC-ωPBE-D3(BJ)": 85.0, "ωB97M-V in C-PCM": 113.7}, "energy_without_thermal_terms_by_ωB97M-V_kJ_per_mol": 4.6, "centre": "Si2", "centre's_charge": 1.2, "centre's_neighbours": [{"atoms": "Si2–Si11", "group": "SiH(Si)(Si), which leaves", "length_ang": 2.357, "bond_order": 0.9, "charge": -0.03}, {"atoms": "Si2–F1", "group": "F", "length_ang": 1.835, "bond_order": 0.38, "charge": -0.6, "hydrogen_bonds_accepted": 1, "angle_from_the_leaving_atom": 92}, {"atoms": "Si2–F3", "group": "F", "length_ang": 1.742, "bond_order": 0.46, "charge": -0.65, "hydrogen_bonds_accepted": 0, "angle_from_the_leaving_atom": 93}, {"atoms": "Si2–Si4", "group": "SiH(Si)(Si)", "length_ang": 2.354, "bond_order": 0.91, "charge": -0.01, "angle_from_the_leaving_atom": 114}, {"atoms": "Si2–O15", "group": "OH", "length_ang": 1.723, "bond_order": 0.65, "charge": -0.8, "hydrogen_bonds_accepted": 1, "angle_from_the_leaving_atom": 122}]}, {"point": "held point 2", "what": "No clearly lower saddle was found for this part, in which Si2–Si11 breaks. So B3LYP-D4 held that bond at a series of lengths, and relaxed each structure from its neighbour, starting from an arrangement that the learned potential had searched for. This is that scan's highest point.", "scan's_lengths_ang": [2.38, 2.51, 2.66, 2.82, 2.98, 3.15, 3.31, 3.48, 3.65], "scan's_B3LYP-D4_energies_above_a_minimum_with_the_bond_whole_kJ_per_mol": [25.7, 24.5, 31.5, 39.9, 48.1, 55.3, 60.8, 63.9, 63.3], "free_energy_at_25_C_kJ_per_mol": {"ωB97M-V": 131.5, "PBE0-D3(BJ)": 136.7, "r²SCAN-D4": 133.7, "LC-ωPBE-D3(BJ)": 154.8, "ωB97M-V in C-PCM": 164.9}, "energy_without_thermal_terms_by_ωB97M-V_kJ_per_mol": 58.8, "centre": "Si2", "centre's_charge": 1.59, "centre's_neighbours": [{"atoms": "Si2–Si11", "group": "SiH(Si)(Si), which leaves", "length_ang": 3.476, "bond_order": 0.14, "charge": -0.42}, {"atoms": "Si2–F1", "group": "F", "length_ang": 1.652, "bond_order": 0.57, "charge": -0.56, "hydrogen_bonds_accepted": 1, "angle_from_the_leaving_atom": 169}, {"atoms": "Si2–F3", "group": "F", "length_ang": 1.611, "bond_order": 0.64, "charge": -0.57, "hydrogen_bonds_accepted": 0, "angle_from_the_leaving_atom": 82}, {"atoms": "Si2–Si4", "group": "SiH(Si)(Si)", "length_ang": 2.324, "bond_order": 0.93, "charge": -0.05, "angle_from_the_leaving_atom": 83}, {"atoms": "Si2–O15", "group": "OH", "length_ang": 1.657, "bond_order": 0.71, "charge": -0.84, "hydrogen_bonds_accepted": 1, "angle_from_the_leaving_atom": 71}]}, {"point": "intermediate 3", "what": "an intermediate with the bond broken and a new group on the centre", "molecules": "Si₁₀H₁₅OF₂⁻ + 2 H₃O⁺ + H₂O", "free_energy_at_25_C_kJ_per_mol": {"ωB97M-V": 120.2, "PBE0-D3(BJ)": 117.1, "r²SCAN-D4": 109.6, "LC-ωPBE-D3(BJ)": 136.2, "ωB97M-V in C-PCM": 150.2}, "energy_without_thermal_terms_by_ωB97M-V_kJ_per_mol": 49.3, "centre": "Si2", "centre's_charge": 1.65, "centre's_neighbours": [{"atoms": "Si2–Si11", "group": "SiH(Si)(Si), which leaves", "length_ang": 4.363, "bond_order": 0, "charge": -0.39}, {"atoms": "Si2–F1", "group": "F", "length_ang": 1.613, "bond_order": 0.64, "charge": -0.58, "hydrogen_bonds_accepted": 0, "angle_from_the_leaving_atom": 139}, {"atoms": "Si2–F3", "group": "F", "length_ang": 1.616, "bond_order": 0.63, "charge": -0.58, "hydrogen_bonds_accepted": 0, "angle_from_the_leaving_atom": 107}, {"atoms": "Si2–Si4", "group": "SiH(Si)(Si)", "length_ang": 2.324, "bond_order": 0.93, "charge": -0.06, "angle_from_the_leaving_atom": 82}, {"atoms": "Si2–O13", "group": "OH", "length_ang": 1.641, "bond_order": 0.74, "charge": -0.85, "hydrogen_bonds_accepted": 1, "angle_from_the_leaving_atom": 40}]}, {"point": "saddle 2", "what": "Between the two ends of its descents, H31 moves from O13 to Si11.", "unstable_mode_per_cm": "280i", "that_mode_mostly_changes": ["Si11–H31", "O13–H31"], "free_energy_at_25_C_kJ_per_mol": {"ωB97M-V": 117.1, "PBE0-D3(BJ)": 113.1, "r²SCAN-D4": 103.4, "LC-ωPBE-D3(BJ)": 131.3, "ωB97M-V in C-PCM": 142.8}, "energy_without_thermal_terms_by_ωB97M-V_kJ_per_mol": 52.3, "note": "By ωB97M-V, with the thermal terms, it lies under a neighbouring minimum, and so is no barrier from that side.", "centre": "Si2", "centre's_charge": 1.65, "centre's_neighbours": [{"atoms": "Si2–Si11", "group": "SiH(Si)(Si), which leaves", "length_ang": 4.447, "bond_order": 0, "charge": -0.32}, {"atoms": "Si2–F1", "group": "F", "length_ang": 1.615, "bond_order": 0.64, "charge": -0.58, "hydrogen_bonds_accepted": 0, "angle_from_the_leaving_atom": 105}, {"atoms": "Si2–F3", "group": "F", "length_ang": 1.612, "bond_order": 0.64, "charge": -0.58, "hydrogen_bonds_accepted": 0, "angle_from_the_leaving_atom": 139}, {"atoms": "Si2–Si4", "group": "SiH(Si)(Si)", "length_ang": 2.323, "bond_order": 0.93, "charge": -0.06, "angle_from_the_leaving_atom": 83}, {"atoms": "Si2–O16", "group": "OH", "length_ang": 1.643, "bond_order": 0.74, "charge": -0.85, "hydrogen_bonds_accepted": 1, "angle_from_the_leaving_atom": 39}], "other_changing_bonds": [{"atoms": "Si11–H31", "length_ang": 1.994, "bond_order": 0.36}, {"atoms": "O13–H31", "length_ang": 1.127, "bond_order": 0.51}]}, {"point": "the products' complex", "molecules": "Si₁₀H₁₆OF₂ + H₃O⁺ + 2 H₂O", "energy_without_thermal_terms_by_ωB97M-V_kJ_per_mol": -110.1, "centre": "Si2", "centre's_charge": 1.66, "centre's_neighbours": [{"atoms": "Si2–Si11", "group": "SiH₂(Si)(Si), which leaves", "length_ang": 4.268, "bond_order": 0, "charge": 0.21}, {"atoms": "Si2–F1", "group": "F", "length_ang": 1.611, "bond_order": 0.64, "charge": -0.58, "hydrogen_bonds_accepted": 0}, {"atoms": "Si2–F3", "group": "F", "length_ang": 1.617, "bond_order": 0.63, "charge": -0.58, "hydrogen_bonds_accepted": 0}, {"atoms": "Si2–Si4", "group": "SiH(Si)(Si)", "length_ang": 2.335, "bond_order": 0.91, "charge": -0.07}, {"atoms": "Si2–O15", "group": "OH", "length_ang": 1.626, "bond_order": 0.76, "charge": -0.88, "hydrogen_bonds_accepted": 1}]}], "barrier": {"range_over_the_methods_kJ_per_mol": 33.4, "that_range_as_percent_of_ωB97M-V's_barrier": 25, "by_ωB97M-V_it_runs": "from the separate reactants to held point 2", "its_parts_by_ωB97M-V_kJ_per_mol": {"energy_in_a_vacuum": 257.3, "the_continuum": -198.4, "zero_point_energy": 12.3, "thermal_enthalpy": -5.5, "minus_T_times_entropy": 65.9}, "the_same_rise_by_the_structures'_B3LYP-D4_kJ_per_mol": 154.9}, "rates": [{"celsius": 25, "barrier_by_ωB97M-V_kJ_per_mol": 131.5, "log10_of_the_rate_per_second_with_1_mol_per_L_of_etchant": {"ωB97M-V": -10.3, "PBE0-D3(BJ)": -11.1, "r²SCAN-D4": -10.6, "LC-ωPBE-D3(BJ)": -14.3, "ωB97M-V in C-PCM": -16.1}, "log10_of_the_dilute_rate_constant_from_the_separate_reactants_by_ωB97M-V_L_per_mol_s": -10.3}, {"celsius": 80, "barrier_by_ωB97M-V_kJ_per_mol": 143.7, "log10_of_the_rate_per_second_with_1_mol_per_L_of_etchant": {"ωB97M-V": -8.4, "PBE0-D3(BJ)": -9.1, "r²SCAN-D4": -8.7, "LC-ωPBE-D3(BJ)": -11.8, "ωB97M-V in C-PCM": -13.3}}, {"celsius": 160, "barrier_by_ωB97M-V_kJ_per_mol": 161.3, "log10_of_the_rate_per_second_with_1_mol_per_L_of_etchant": {"ωB97M-V": -6.5, "PBE0-D3(BJ)": -7.1, "r²SCAN-D4": -6.8, "LC-ωPBE-D3(BJ)": -9.3, "ωB97M-V in C-PCM": -10.5}}], "another_path": {"mechanism": "associative: the centre takes a new group, and the bond breaks afterwards", "points": ["the reactants' complex", "held point 1", "intermediate 1", "saddle 1", "intermediate 2", {"point": "saddle 3", "what": "Between the two ends of its descents, Si2–Si11 breaks, H33 moves from O15 to O16 and H38 moves from O16 to Si11.", "unstable_mode_per_cm": "63i", "that_mode_mostly_changes": ["Si2–Si11", "Si11–H38"], "free_energy_at_25_C_kJ_per_mol": {"ωB97M-V": 134.1, "PBE0-D3(BJ)": 138.7, "r²SCAN-D4": 135.0, "LC-ωPBE-D3(BJ)": 157.0, "ωB97M-V in C-PCM": 166.6}, "energy_without_thermal_terms_by_ωB97M-V_kJ_per_mol": 59.6, "centre": "Si2", "centre's_charge": 1.61, "centre's_neighbours": [{"atoms": "Si2–Si11", "group": "SiH(Si)(Si), which leaves", "length_ang": 3.542, "bond_order": 0.1, "charge": -0.42}, {"atoms": "Si2–F1", "group": "F", "length_ang": 1.61, "bond_order": 0.64, "charge": -0.57, "hydrogen_bonds_accepted": 0, "angle_from_the_leaving_atom": 82}, {"atoms": "Si2–F3", "group": "F", "length_ang": 1.645, "bond_order": 0.58, "charge": -0.56, "hydrogen_bonds_accepted": 1, "angle_from_the_leaving_atom": 166}, {"atoms": "Si2–Si4", "group": "SiH(Si)(Si)", "length_ang": 2.328, "bond_order": 0.93, "charge": -0.06, "angle_from_the_leaving_atom": 84}, {"atoms": "Si2–O16", "group": "OH", "length_ang": 1.652, "bond_order": 0.71, "charge": -0.85, "hydrogen_bonds_accepted": 1, "angle_from_the_leaving_atom": 67}], "other_changing_bonds": [{"atoms": "Si11–H38", "length_ang": 2.372, "bond_order": 0.1}, {"atoms": "O15–H33", "length_ang": 1.031, "bond_order": 0.64}, {"atoms": "O16–H33", "length_ang": 1.52, "bond_order": 0.18}]}, "the products' complex"], "barrier_at_25_C_kJ_per_mol": {"ωB97M-V": 134.1, "PBE0-D3(BJ)": 138.7, "r²SCAN-D4": 135.0, "LC-ωPBE-D3(BJ)": 157.0, "ωB97M-V in C-PCM": 166.6}}, "a_third_path": {"mechanism": "direct: no adduct of the new group was found to lie on the path", "points": ["the reactants' complex", {"point": "saddle 4", "what": "Between the two ends of its descents, Si2–O14 forms, Si2–Si11 breaks and H35 moves from O14 to Si11.", "unstable_mode_per_cm": "58i", "that_mode_mostly_changes": ["Si2–Si11", "Si11–H35"], "free_energy_at_25_C_kJ_per_mol": {"ωB97M-V": 135.3, "PBE0-D3(BJ)": 137.8, "r²SCAN-D4": 135.5, "LC-ωPBE-D3(BJ)": 154.6, "ωB97M-V in C-PCM": 166.3}, "energy_without_thermal_terms_by_ωB97M-V_kJ_per_mol": 73.1, "centre": "Si2", "centre's_charge": 1.6, "centre's_neighbours": [{"atoms": "Si2–Si11", "group": "SiH(Si)(Si), which leaves", "length_ang": 3.381, "bond_order": 0.14, "charge": -0.38}, {"atoms": "Si2–F1", "group": "F", "length_ang": 1.628, "bond_order": 0.61, "charge": -0.59, "hydrogen_bonds_accepted": 0, "angle_from_the_leaving_atom": 171}, {"atoms": "Si2–F3", "group": "F", "length_ang": 1.613, "bond_order": 0.63, "charge": -0.57, "hydrogen_bonds_accepted": 0, "angle_from_the_leaving_atom": 78}, {"atoms": "Si2–Si4", "group": "SiH(Si)(Si)", "length_ang": 2.324, "bond_order": 0.93, "charge": -0.05, "angle_from_the_leaving_atom": 83}, {"atoms": "Si2–O14", "group": "OH", "length_ang": 1.672, "bond_order": 0.68, "charge": -0.83, "hydrogen_bonds_accepted": 1, "angle_from_the_leaving_atom": 74}], "other_changing_bonds": [{"atoms": "Si11–H35", "length_ang": 2.556, "bond_order": 0.05}]}, "the products' complex"], "barrier_at_25_C_kJ_per_mol": {"ωB97M-V": 135.3, "PBE0-D3(BJ)": 137.8, "r²SCAN-D4": 135.5, "LC-ωPBE-D3(BJ)": 154.6, "ωB97M-V in C-PCM": 166.3}}, "net_reaction": {"about": "That bond's reaction with the neutral reagent, between separate molecules in the continuum with no explicit water, each at 1 mol/L but for water, which is pure. Against eight measured equilibria, ωB97M-V's net reactions are 28 kJ/mol (109%) too favourable for the four in which HF replaces a borate's OH, and 6 (47%) off on average for the rest.", "smiles": "F[Si]1(F)[SiH]2[SiH2][SiH]3[SiH2][SiH]([SiH2]2)[SiH2][SiH]1[SiH2]3 + O >> O[Si](F)(F)[SiH]1[SiH2][SiH]2[SiH2][SiH2][SiH2][SiH]([SiH2]2)[SiH2]1", "free_energy_at_25_C_kJ_per_mol": {"ωB97M-V": -83.0, "PBE0-D3(BJ)": -61.2, "r²SCAN-D4": -75.7, "LC-ωPBE-D3(BJ)": -68.6, "CCSD(T)": -74.5, "ωB97M-V in C-PCM": -85.5}, "energy_without_thermal_terms_by_ωB97M-V_kJ_per_mol": -106.7}, "other_saddles_or_held_points": {"about": "These are the structures' own B3LYP-D4 energies, with no thermal terms, above the reactants' complex. None is on the paths above.", "list": [{"between": ["the products' complex", "intermediate 1"], "is_a_saddle": true, "energy_kJ_per_mol": 125.3, "changing_bonds_ang": ["Si–Si 3.47", "Si–H 2.38", "O–H 1.34", "O–H 1.11"]}]}, "starts_in_the_search": 9636, "doubts": ["Some of these results are doubtful; see the notes after them."], "series": ["A bond on an edge of a ten-atom cage cut from silicon and capped with H, as on a (100) face, in which what changes is the centre's groups", "Si–Si bonds of a centre with F in cages cut from silicon, in which what changes is the site", "SiF₂–Si on an edge of a ten-atom cage cut from silicon and capped with H, as on a (100) face with each etchant"], "structures_ang": {"the separate cluster": ["F -0.947 2.317 -2.902", "Si 0.099 1.956 -1.706", "F 1.223 3.128 -1.841", "Si 1.082 -0.136 -2.120", "Si -0.638 -1.732 -2.007", "Si -1.687 -1.630 0.091", "Si -0.101 -2.027 1.776", "Si 1.587 -0.398 1.684", "Si 2.649 -0.502 -0.408", "Si 0.638 1.725 2.015", "Si -0.984 2.141 0.367", "Si -2.651 0.487 0.412", "H 1.729 -0.119 -3.462", "H -0.054 -3.086 -2.210", "H -1.624 -1.478 -3.092", "H -2.758 -2.667 0.150", "H 0.496 -3.379 1.594", "H -0.765 -1.987 3.108", "H 2.594 -0.653 2.754", "H 3.726 0.521 -0.493", "H 3.261 -1.846 -0.592", "H 1.689 2.777 1.952", "H -0.007 1.783 3.355", "H -1.562 3.508 0.496", "H -3.341 0.531 1.730", "H -3.653 0.766 -0.652"], "the reactants' complex": ["F 2.496 -0.865 -0.205", "Si 1.504 0.422 -0.419", "F 2.315 1.601 0.375", "Si 1.372 0.869 -2.717", "Si 0.471 -1.096 -3.644", "Si -1.613 -1.564 -2.665", "Si -3.056 0.252 -3.033", "Si -2.171 2.196 -2.056", "Si -0.085 2.686 -3.017", "Si -1.922 1.870 0.255", "Si -0.539 0.015 0.661", "Si -1.401 -1.920 -0.352", "O -0.511 -1.055 4.819", "O 1.911 -1.033 3.935", "O 2.535 1.377 3.270", "O 2.064 -2.689 1.972", "H 2.740 1.149 -3.234", "H 0.300 -0.905 -5.109", "H 1.418 -2.221 -3.420", "H -2.177 -2.792 -3.296", "H -3.230 0.463 -4.497", "H -4.391 -0.040 -2.442", "H -3.094 3.345 -2.288", "H 0.503 3.901 -2.391", "H -0.240 2.933 -4.476", "H -1.326 3.077 0.889", "H -3.249 1.616 0.878", "H -0.288 -0.174 2.113", "H -2.734 -2.229 0.232", "H -0.487 -3.062 -0.074", "H -1.085 -0.467 4.302", "H 1.957 -1.676 3.137", "H -0.585 -0.739 5.735", "H 0.950 -1.015 4.281", "H 2.165 -0.090 3.629", "H 3.414 1.623 3.602", "H 2.566 1.549 2.312", "H 2.299 -2.211 1.156", "H 1.204 -3.099 1.780"], "held point 1": ["F 0.236 -2.272 -1.170", "Si -0.285 -1.324 0.088", "F -1.329 -2.346 0.797", "Si -1.306 0.535 -0.916", "Si -1.561 2.335 0.567", "Si 0.471 2.764 1.659", "Si 2.014 3.399 0.004", "Si 2.323 1.637 -1.520", "Si 0.266 1.154 -2.553", "Si 3.169 -0.225 -0.359", "Si 1.656 -0.874 1.325", "Si 1.389 0.930 2.800", "O -0.979 -2.685 -3.551", "O -0.748 -2.468 3.894", "O -1.799 -0.099 2.835", "O -3.361 -2.543 -2.981", "H -2.596 0.118 -1.536", "H -1.863 3.524 -0.281", "H -2.705 2.142 1.492", "H 0.285 3.895 2.615", "H 3.320 3.744 0.631", "H 1.516 4.602 -0.719", "H 3.306 2.041 -2.567", "H 0.422 0.054 -3.544", "H -0.218 2.365 -3.272", "H 3.402 -1.359 -1.293", "H 4.470 0.144 0.264", "H 2.113 -2.117 2.007", "H 0.629 0.554 4.016", "H 2.764 1.320 3.229", "H -0.746 -1.936 -4.134", "H -2.043 -2.611 -3.286", "H -0.450 -2.579 -2.726", "H 0.142 -2.335 4.255", "H -0.617 -3.065 3.141", "H -2.647 -0.343 2.439", "H -1.460 -0.934 3.227", "H -3.650 -3.342 -2.507", "H -3.531 -1.801 -2.373"], "intermediate 1": ["F 0.724 -0.507 -2.816", "Si 0.543 0.030 -1.260", "F -0.419 1.369 -1.852", "Si 2.098 1.427 -0.189", "Si 0.851 3.275 0.547", "Si -0.923 2.539 1.905", "Si -0.002 1.435 3.764", "Si 1.226 -0.439 3.057", "Si 2.976 0.308 1.679", "Si -0.246 -1.909 1.963", "Si -1.173 -0.839 0.092", "Si -2.375 1.043 0.817", "O -1.640 -1.136 -4.297", "O 1.706 -1.596 -0.793", "O -2.489 0.989 -3.370", "O 0.512 -3.822 -1.435", "H 3.180 1.845 -1.126", "H 1.714 4.172 1.367", "H 0.343 4.064 -0.607", "H -1.702 3.723 2.374", "H 0.889 2.366 4.512", "H -1.090 1.005 4.686", "H 1.804 -1.126 4.250", "H 3.845 -0.825 1.261", "H 3.814 1.254 2.469", "H 0.448 -3.166 1.574", "H -1.335 -2.269 2.914", "H -2.052 -1.759 -0.686", "H -3.427 0.632 1.789", "H -3.054 1.703 -0.331", "H -0.746 -1.176 -3.904", "H -2.193 0.033 -3.783", "H -2.106 -1.922 -3.967", "H 2.607 -1.594 -1.159", "H 1.305 -2.488 -1.054", "H -1.744 1.252 -2.757", "H -3.285 0.865 -2.819", "H 0.468 -4.425 -0.675", "H 0.946 -4.333 -2.138"], "saddle 1": ["F 0.912 -1.078 1.277", "Si -0.802 -0.950 0.712", "F -2.514 -0.973 0.426", "Si -0.350 -2.345 -1.125", "Si 1.762 -1.804 -1.993", "Si 1.838 0.476 -2.558", "Si 0.165 0.930 -4.142", "Si -1.942 0.448 -3.223", "Si -1.980 -1.853 -2.741", "Si -2.261 1.828 -1.344", "Si -0.622 1.355 0.270", "Si 1.460 1.855 -0.694", "O 2.444 0.210 2.798", "O 0.731 1.423 4.219", "O -1.178 -1.559 2.315", "O -0.020 -1.189 4.402", "H -0.397 -3.792 -0.757", "H 2.038 -2.596 -3.226", "H 2.837 -2.122 -1.012", "H 3.174 0.798 -3.141", "H 0.236 2.364 -4.545", "H 0.385 0.107 -5.365", "H -2.995 0.757 -4.238", "H -1.708 -2.582 -4.014", "H -3.332 -2.269 -2.275", "H -3.631 1.643 -0.792", "H -2.157 3.243 -1.804", "H -0.827 2.181 1.499", "H 1.485 3.276 -1.144", "H 2.569 1.690 0.288", "H 1.813 0.798 3.368", "H 3.016 0.793 2.264", "H 1.853 -0.320 2.163", "H 1.040 1.948 4.978", "H 0.131 1.999 3.714", "H -2.129 -1.654 2.496", "H -0.601 -1.385 3.318", "H -0.607 -1.431 5.138", "H 0.164 -0.219 4.486"], "intermediate 2": ["F 0.958 -1.099 1.229", "Si -0.802 -1.006 0.720", "F -2.516 -1.030 0.412", "Si -0.337 -2.361 -1.147", "Si 1.767 -1.795 -2.018", "Si 1.830 0.496 -2.539", "Si 0.155 0.963 -4.119", "Si -1.950 0.448 -3.212", "Si -1.967 -1.860 -2.761", "Si -2.278 1.797 -1.312", "Si -0.640 1.307 0.297", "Si 1.438 1.842 -0.654", "O 2.479 0.104 2.782", "O 0.770 1.430 4.161", "O -1.123 -1.632 2.294", "O -0.148 -1.013 4.471", "H -0.372 -3.817 -0.815", "H 2.040 -2.558 -3.271", "H 2.853 -2.128 -1.054", "H 3.163 0.838 -3.119", "H 0.214 2.403 -4.499", "H 0.384 0.163 -5.355", "H -3.002 0.763 -4.224", "H -1.688 -2.567 -4.045", "H -3.318 -2.292 -2.308", "H -3.649 1.597 -0.767", "H -2.184 3.220 -1.752", "H -0.854 2.127 1.530", "H 1.455 3.269 -1.086", "H 2.547 1.672 0.326", "H 1.880 0.734 3.322", "H 3.107 0.643 2.265", "H 1.868 -0.395 2.126", "H 1.068 1.932 4.939", "H 0.208 2.032 3.642", "H -2.070 -1.789 2.442", "H -0.558 -1.285 3.509", "H -0.844 -1.113 5.146", "H 0.120 -0.041 4.441"], "held point 2": ["F -1.946 0.207 2.930", "Si -1.211 0.901 1.623", "F -2.075 2.256 1.504", "Si -1.436 -0.638 -0.104", "Si 0.654 -1.596 -0.604", "Si 1.793 -0.630 -2.413", "Si 0.270 -0.344 -4.175", "Si -1.353 1.234 -3.550", "Si -2.679 0.243 -1.894", "Si -0.373 3.152 -2.621", "Si 0.806 2.547 -0.680", "Si 2.611 1.457 -1.721", "O 0.811 -2.628 3.485", "O 1.435 -0.188 4.117", "O 0.256 1.211 2.330", "O -1.718 -2.419 3.503", "H -2.267 -1.716 0.521", "H 0.369 -3.034 -0.884", "H 1.477 -1.555 0.640", "H 2.855 -1.596 -2.831", "H 1.000 0.139 -5.383", "H -0.376 -1.637 -4.542", "H -2.237 1.526 -4.719", "H -3.448 -0.906 -2.451", "H -3.668 1.209 -1.337", "H -1.511 4.077 -2.317", "H 0.398 3.834 -3.709", "H 1.447 3.891 -0.377", "H 3.277 2.095 -2.902", "H 3.721 1.168 -0.759", "H 2.398 -0.036 4.074", "H 1.145 -3.307 4.099", "H 1.167 -2.860 2.607", "H 0.982 0.399 3.404", "H 1.253 -1.163 3.882", "H 0.866 1.612 1.668", "H -1.896 -1.454 3.370", "H -0.686 -2.555 3.475", "H -2.112 -2.893 2.743"], "intermediate 3": ["F -1.773 -0.209 3.595", "Si -0.687 -0.450 2.428", "F 0.624 -0.918 3.249", "Si -1.408 -2.041 0.896", "Si 0.340 -2.778 -0.512", "Si 0.357 -1.967 -2.722", "Si -1.831 -1.623 -3.490", "Si -2.835 -0.004 -2.120", "Si -3.322 -1.119 -0.117", "Si -1.481 1.905 -1.873", "Si 0.741 1.515 -1.195", "Si 1.499 0.078 -2.888", "O -0.396 1.058 1.849", "O 3.068 1.505 3.163", "O 0.885 2.856 3.156", "O 2.845 0.296 0.873", "H -1.810 -3.179 1.772", "H 0.195 -4.261 -0.547", "H 1.633 -2.484 0.169", "H 1.013 -3.033 -3.538", "H -2.630 -2.881 -3.463", "H -1.777 -1.153 -4.904", "H -4.151 0.392 -2.708", "H -4.257 -2.243 -0.400", "H -3.974 -0.226 0.881", "H -2.193 2.795 -0.904", "H -1.577 2.604 -3.193", "H 1.360 2.836 -1.588", "H 1.326 0.545 -4.299", "H 2.957 -0.213 -2.734", "H 2.919 0.758 1.781", "H 0.276 2.189 2.672", "H 0.040 1.150 0.938", "H 3.098 0.868 3.900", "H 3.896 2.014 3.219", "H 0.528 3.011 4.051", "H 1.791 2.382 3.242", "H 2.682 -0.657 1.022", "H 2.027 0.681 0.340"], "saddle 2": ["F 1.397 -0.769 -3.061", "Si 0.386 -1.509 -2.042", "F 0.352 -3.021 -2.599", "Si -1.732 -0.558 -1.980", "Si -2.912 -1.882 -0.433", "Si -2.822 -1.011 1.741", "Si -3.780 1.124 1.567", "Si -2.211 2.540 0.553", "Si -1.632 1.772 -1.598", "Si -0.349 2.640 1.981", "Si 0.844 0.626 1.831", "Si -0.676 -0.949 2.710", "O 2.489 1.485 -0.639", "O 3.630 -2.325 -0.354", "O 4.450 -0.140 -1.386", "O 1.153 -1.653 -0.596", "H -2.256 -0.794 -3.356", "H -2.360 -3.263 -0.510", "H -4.334 -1.934 -0.872", "H -3.702 -1.882 2.578", "H -4.114 1.666 2.915", "H -5.045 1.046 0.784", "H -2.812 3.892 0.351", "H -2.579 2.361 -2.587", "H -0.265 2.235 -1.968", "H -0.872 3.000 3.335", "H 0.497 3.791 1.546", "H 1.832 0.711 2.966", "H -0.932 -0.714 4.165", "H -0.130 -2.337 2.620", "H 1.854 0.994 0.152", "H 1.918 1.682 -1.406", "H 3.216 0.855 -0.943", "H 4.054 -1.489 -0.785", "H 2.623 -2.181 -0.425", "H 4.526 -0.193 -2.355", "H 5.312 0.186 -1.071", "H 3.870 -3.108 -0.885", "H 1.111 -0.893 0.055"], "the products' complex": ["F -1.294 -3.169 -0.918", "Si -2.038 -1.821 -0.443", "F -3.606 -2.170 -0.631", "Si -1.667 -1.275 1.797", "Si 0.222 -2.329 2.743", "Si 2.194 -1.054 2.952", "Si 1.768 1.232 3.270", "Si 0.400 2.014 1.529", "Si -1.704 1.069 1.950", "Si 1.341 1.514 -0.569", "Si 2.070 -0.709 -0.764", "Si 3.494 -1.260 1.010", "O -2.469 1.745 -1.930", "O -1.083 1.635 -4.293", "O -1.628 -0.720 -1.567", "O -0.507 -0.724 -3.916", "H -2.869 -1.823 2.489", "H 0.505 -3.573 1.977", "H -0.211 -2.729 4.111", "H 2.935 -1.600 4.126", "H 1.081 1.465 4.571", "H 3.067 1.961 3.295", "H 0.260 3.496 1.631", "H -2.091 1.426 3.343", "H -2.750 1.593 1.031", "H 2.539 2.388 -0.719", "H 0.391 1.861 -1.659", "H 2.691 -0.924 -2.101", "H 4.660 -0.337 1.072", "H 4.000 -2.652 0.862", "H -2.175 2.387 -1.263", "H -3.433 1.851 -1.982", "H 0.913 -1.634 -0.650", "H -0.697 0.332 -4.132", "H -0.312 2.226 -4.276", "H 0.455 -0.876 -3.895", "H -1.992 0.216 -1.603", "H -1.593 1.830 -3.466", "H -0.868 -0.863 -2.982"], "saddle 3": ["F 1.960 1.704 -2.109", "Si 1.825 0.441 -1.120", "F 3.042 -0.520 -1.666", "Si -0.134 -0.799 -1.329", "Si -1.630 0.217 -2.831", "Si -3.071 1.724 -1.768", "Si -4.186 0.505 -0.100", "Si -2.675 0.019 1.629", "Si -0.986 -1.378 0.787", "Si -1.704 2.020 2.375", "Si -0.221 2.701 0.684", "Si -1.809 3.486 -0.865", "O 2.814 -3.088 1.353", "O 3.146 -3.182 -1.156", "O 3.732 -0.717 1.929", "O 2.435 0.826 0.367", "H 0.360 -2.060 -1.964", "H -2.402 -0.896 -3.453", "H -0.834 0.867 -3.910", "H -4.061 2.190 -2.786", "H -4.775 -0.739 -0.675", "H -5.313 1.311 0.452", "H -3.379 -0.752 2.699", "H 0.168 -1.466 1.728", "H -1.513 -2.765 0.621", "H -2.823 2.929 2.782", "H -0.987 1.694 3.648", "H 0.206 4.052 1.232", "H -1.157 4.148 -2.040", "H -2.794 4.495 -0.358", "H 3.403 -1.662 1.738", "H 3.259 -3.818 1.821", "H 3.233 -0.074 1.297", "H 2.980 -3.186 -0.126", "H 3.189 -2.239 -1.448", "H 4.685 -0.678 1.720", "H 2.373 -3.588 -1.597", "H 1.766 1.413 0.823", "H 1.876 -3.134 1.615"], "saddle 4": ["F -0.506 4.841 0.223", "Si -0.478 3.223 0.404", "F -0.690 3.095 1.998", "Si 1.556 2.530 -0.481", "Si 1.198 1.229 -2.410", "Si 1.215 -1.094 -2.071", "Si 3.016 -1.664 -0.678", "Si 2.710 -0.690 1.436", "Si 2.963 1.623 1.170", "Si 0.550 -1.071 2.264", "Si -0.975 -0.101 0.762", "Si -0.786 -1.659 -0.987", "O -1.579 -4.637 1.558", "O -1.907 2.875 -0.390", "O -2.483 3.604 -2.720", "O -3.024 -2.802 2.313", "H 2.191 3.808 -0.933", "H 2.279 1.615 -3.363", "H -0.094 1.662 -3.018", "H 1.386 -1.748 -3.403", "H 4.312 -1.219 -1.266", "H 3.078 -3.148 -0.547", "H 3.780 -1.167 2.362", "H 4.354 1.950 0.745", "H 2.706 2.347 2.446", "H 0.499 -0.411 3.606", "H 0.408 -2.536 2.537", "H -2.291 -0.541 1.407", "H -1.889 -1.526 -1.988", "H -0.721 -3.126 -0.676", "H -2.089 -5.425 1.300", "H -2.399 -3.632 1.958", "H -1.119 -4.346 0.748", "H -2.246 3.333 -1.730", "H -2.096 1.912 -0.345", "H -2.396 4.573 -2.819", "H -1.824 3.189 -3.314", "H -2.676 -1.951 1.926", "H -3.932 -2.918 1.975"]}, "notes_on_the_results": {"doubts": ["The highest point of the climb is held point 2, and no saddle, so the barrier is only a rough one."]}, "run_times": ["search by a learned potential (OrbMol-v2) plus a model of solvation (39 atoms): 803 s on 32 vCPUs (AMD EPYC).", "convergence of saddles, with the descents to their ends, by B3LYP-D4 in C-PCM water, in PySCF, 13 runs (39 atoms): 903 to 8,832 s each on 32 vCPUs (AMD EPYC, Intel Xeon).", "relaxation of the lowest candidates by B3LYP-D4 in C-PCM water, in PySCF, 5 runs (39 atoms): 1,364 to 1,897 s each on 32 vCPUs (AMD EPYC).", "vibrations by B3LYP-D4 in C-PCM water, in PySCF, 28 runs (26 to 39 atoms): 917 to 3,133 s each on 32 vCPUs (AMD EPYC, Intel Xeon).", "def2-TZVPD single points in PySCF, in four functionals in SMD water, and in ωB97M-V also in C-PCM and a vacuum, 17 runs (39 atoms): 888 to 2,741 s each on 16 vCPUs (AMD EPYC, Intel Xeon).", "search by a learned potential (OrbMol-v2) plus a model of solvation, 5 runs (13 to 39 atoms): 50 to 1,205 s each on 16 vCPUs (AMD EPYC, Intel Xeon).", "relaxed scan of a bond by B3LYP-D4 in C-PCM water, in PySCF (39 atoms): 3,491 s on 32 vCPUs (AMD EPYC).", "relaxation of the lowest candidates by B3LYP-D4 in C-PCM water, in PySCF, 2 runs (26 to 29 atoms): 85 to 748 s each on 16 vCPUs (AMD EPYC).", "relaxation of the lowest candidates by B3LYP-D4 in C-PCM water, in PySCF, 2 runs (3 to 13 atoms): 17 to 107 s each on 4 vCPUs (AMD EPYC).", "vibrations by B3LYP-D4 in C-PCM water, in PySCF, 2 runs (3 to 13 atoms): 7 to 149 s each on 4 vCPUs (AMD EPYC, Intel Xeon).", "search by a learned potential (OrbMol-v2) plus a model of solvation (3 atoms): 10 s on 4 vCPUs (AMD EPYC).", "def2-TZVPD single points in PySCF, in four functionals in SMD water, and in ωB97M-V also in C-PCM and a vacuum, 2 runs (26 to 29 atoms): 649 to 900 s each on 8 vCPUs (AMD EPYC).", "def2-TZVPD single points in PySCF, in four functionals in SMD water, and in ωB97M-V also in C-PCM and a vacuum, 2 runs (3 to 13 atoms): 18 to 98 s each on 4 vCPUs (AMD EPYC)."]}